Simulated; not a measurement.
{"formula": "La4ZnSe2S", "space_group": "P2/m", "property": "relaxed structure and formation energy", "method": {"name": "r²SCAN+rVV10", "program": "dft"}, "notes": ["A learned potential took the relaxation's first steps, and DFT finished it. No distortion of lower symmetry was looked for, except any that an order of spins or orbitals brings, so the crystal may be unstable against one.", "The hull is built from a list of measured and predicted phases of these elements, in the same method. Most of those were relaxed by a learned potential and then loosely by DFT, which in a few left the potential's cell as it was.", "The states at the Fermi level are averaged over about 0.1 eV.", "A label such as La1 counts that element's sites, in the structure's order.", "Our list of phases has no other structure of this formula, so none was compared."], "structure": {"cell": {"a": 7.455, "b": 4.215, "c": 7.514, "beta": 108.83}, "sites": [["La", "2m", 0.2573, 0, 0.7585], ["La", "2n", 0.2519, 0.5, 0.2462], ["Zn", "1a", 0, 0, 0], ["Se", "1f", 0, 0.5, 0.5], ["Se", "1g", 0.5, 0, 0.5], ["S", "1e", 0.5, 0.5, 0]], "relaxed_in": "r²SCAN+rVV10", "before_relaxation": {"source": "a calculated one from the Alexandria database", "space_group": "P2/m", "cell": {"a": 7.473, "b": 4.244, "c": 7.521, "beta": 109.02}, "sites": [["La", "2m", 0.2593, 0, 0.7576], ["La", "2n", 0.2547, 0.5, 0.2484], ["Zn", "1a", 0, 0, 0], ["Se", "1f", 0, 0.5, 0.5], ["Se", "1g", 0.5, 0, 0.5], ["S", "1e", 0.5, 0.5, 0]]}}, "values": {"formation_energy_eV_per_atom": -1.78, "energy_above_hull_meV_per_atom": 53, "cohesive_energy_eV_per_atom": 5.17, "band_gap_eV": 0.0, "states_at_fermi_level_per_eV_per_atom": 0.48, "unenhanced_sommerfeld_coefficient_mJ_per_K2_per_mol_of_atoms": 1.14, "density_g_per_cm3": 6.03, "volume_Å3_per_atom": 27.93, "magnetic_order": "none", "dimensions_of_bonding": 3, "is_polar": false, "nearest_neighbours_Å": {"La–S": 2.98, "La–Zn": 3.02, "La–Se": 3.04}, "neighbours": {"La1": "2 S at 2.98 Å, 1 Zn at 3.04 Å and 3 Se (1 at 3.05 and 2 at 3.08 Å)", "La2": "1 S at 3.01 Å, 2 Zn at 3.02 Å and 3 Se (2 at 3.04 and 1 at 3.08 Å) [LaSSe₃, with angles of 88, 89, 91 and 180°]", "Zn": "6 La (4 at 3.02 and 2 at 3.04 Å) [octahedron]", "Se1": "6 La at 3.08 Å", "Se2": "6 La (4 at 3.04 and 2 at 3.05 Å)", "S": "6 La (4 at 2.98 and 2 at 3.01 Å)"}, "lowest_mixture_of_other_formulas": [{"formula": "LaSe", "space_group": "Fm-3m", "share_of_atoms": 0.5, "formation_energy_eV_per_atom": -2.274, "structure_is_from": "the Materials Project"}, {"formula": "LaS", "space_group": "Fm-3m", "share_of_atoms": 0.25, "formation_energy_eV_per_atom": -2.466, "structure_is_from": "the Materials Project"}, {"formula": "LaZn", "space_group": "Pm-3m", "share_of_atoms": 0.25, "formation_energy_eV_per_atom": -0.319, "structure_is_from": "the Materials Project"}], "energy_above_that_mixture_meV_per_atom": 53}, "notes_on_the_results": {"notes": ["Through its 3 Se and 2 S, La1 shares edges with 8 La, and corners with 9 La (La–S/Se–La 89 to 180°). Through its 3 Se and 1 S, La2 shares edges with 5 La, and corners with 10 La (La–Se/S–La 88 to 180°). That count leaves out Zn.", "The formation energy is relative to double hcp La, hcp Zn, trigonal Se and orthorhombic S₈.", "No lower state came from starting with parallel or opposed spins."], "on_the_method": {"known_error": "On compounds with a large volume per atom in our tests, it missed measured formation enthalpies by 0.06 eV per atom and volumes by 1.7% on average. Its competing phases and elements may have used any of our builds. Put on one zero, their energies agreed within 0.13 meV per atom in nine of ten, but about one magnetic run in fifty ended in another state."}}, "run_times": {"relaxation_and_ground_state": ["The learned potential PET-MAD, first guess at the structure, which DFT may not use (8 atoms): 14 s on 4 vCPUs (AMD EPYC).", "r²SCAN+rVV10 single point, 3 runs (8 atoms): from 11 s (144 k-points, light settings) to 25 s (48 k-points, spin-polarised) on 4 vCPUs (AMD EPYC), summing to 50 s.", "r²SCAN+rVV10 single point, 8 runs: from 10 s (8 atoms, 144 k-points, spin-polarised, light settings) to 16 s (16 atoms, 80 k-points, spin-polarised, light settings) on 16 vCPUs (AMD EPYC), summing to 1.8 min.", "r²SCAN+rVV10 relaxation (8 atoms, 168 k-points, 5 steps): 12 s on 16 vCPUs (AMD EPYC).", "r²SCAN+rVV10 single point with band energies (8 atoms, 224 k-points, bands at 311 k-points): 14 s on 16 vCPUs (AMD EPYC).", "Together these used 39 vCPU-minutes."]}}